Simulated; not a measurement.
{"fragment": "TiNF2", "formula": "TiNF2", "face": "TiN(100)", "about": "Part of a network of reactions for the thermal atomic layer deposition of TiN on itself. The slab was cut from the crystal at rev-vdW-DF2's lattice (a = 4.230 Å), and is 6.4 Å thick, with its lowest 50% of atoms held and N and Ti outermost. In rev-vdW-DF2 it had the lowest surface energy of 6 endings with the film's own formula, of 6 low-index faces that aren't polar, each in its smallest cell. In rev-vdW-DF2's tests of this slab with Cl, CO and an adatom, a finer k-mesh than the energies' moved an energy of adsorption by up to 0.03 eV (1.4%), a wider cell (where the site was the same) by 0.010 eV (0.5%), and more held layers by 0.12 eV (6.2%), where the percentages are of those energies' mean size. Its low work function can bring the program's warning of density in the vacuum, but 7.5 Å more vacuum moved the energies of NH₃, NH₂ and Br by under 0.001 eV (0.1% of their binding). Vibrations are taken on a rigid slab, so by the reduced mass the stretch of a bond to one of its N, other than H's, can be a quarter or more too low.", "method": "Plane-wave PAW DFT. rev-vdW-DF2 made the structures and vibrations, from starts that learned potentials proposed, and r²SCAN+rVV10, optB88-vdW and RPBE are single points on those structures. optB88-vdW is close kin to rev-vdW-DF2, so their agreement shows little, and RPBE has no dispersion, so it binds large fragments too weakly. A star marks what is adsorbed. Each fragment is alone in its cell on a clean face, where a film that grows is crowded and rough. Energies are electronic, with no zero-point energy unless they say so. The slab is Ti48N48, with its lowest 48 atoms held, in a cell of 1.07 nm² by 22.5 Å, with a dipole correction. Its k-mesh is 2×2 shifted for structures and 3×3 for energies, which are extrapolated from a Gaussian smearing of 0.2 eV. Each energy had a search for lower electronic states. rev-vdW-DF2's also tested for a magnet, and the other methods have spin only where it found one. Free molecules and solids were relaxed in rev-vdW-DF2 too, in cells and meshes of their own, and each method has one cutoff for them and the slab. Atoms count as bonded within 1.22 times the sum of their covalent radii plus 0.1 Å, and hollows of different stacking aren't told apart. Wavenumbers are with the slab held still, so by the reduced mass the stretch of a bond to one of its atoms is too low, by up to about half where that atom is much the lighter.", "search": "The learned potential PET-MAD relaxed 112 starts, which were made by docking it at random sites. It then tried 64 changes to the lowest. Another learned potential relaxed 144 more starts. DFT relaxed 4 of the proposed structures.", "known_errors": ["Against 9 binding energies of H, O and small molecules on Ru, Rh and Ir, derived from measurements, the mean absolute error was 0.33 eV (29% of the mean size) in rev-vdW-DF2, 0.49 (43%) in r²SCAN+rVV10, 0.33 (29%) in optB88-vdW and 0.29 (25%) in RPBE. In rev-vdW-DF2, all of them were too strong. RPBE's error is mostly that of NH₃ and two alkanes, which it binds too weakly or not at all. In rev-vdW-DF2, 7 differences between them of over 0.2 eV (0.61 on average) were 25% off, and 100% had the right sign. So rev-vdW-DF2 missed our pass mark (0.2 eV and 25%, with differences under 50% off and 85% right in sign). Trends between faces are barely tested. No measured case had a halogen, a precursor or a large ligand, or was on Mo or a compound.", "In all 26 whole reactions that were checked against tabulated enthalpies (of metal halides, carbonyls and RuO₄), all four methods put the way from the gaseous precursor to the film too far uphill, by a mean 1.6 to 1.9 eV a molecule (47% to 57% of the mean size). Their spread doesn't show this error, and how it's shared among the steps is unknown.", "A random 75 early fragments were searched again, about three times as hard and from another seed. In rev-vdW-DF2 that found a state over 0.1 eV lower (3% of a mean formation energy) in 6 of them, by at most 0.8 eV. The larger ones among them had had about 50 to 65 starts on PET-MAD, where later ones have 112."], "formation_energy_eV": {"reaction": "Ti(solid) + 2 HF(g) + NH3(g) → TiNF2* + 2.5 H2(g)", "rev-vdW-DF2": -4.39, "r²SCAN+rVV10": -4.87, "optB88-vdW": -4.81, "RPBE": -3.4, "range": "1.47 eV, 34% of their mean size (0.48 eV without RPBE)", "signs": "agree"}, "in_rev-vdW-DF2": {"bonded": "Ti to 1 N and 4 Ti; F to 1 Ti (×2); N to 1 Ti", "bonds_to_the_slab_Å": {"Ti1–N(s)": [1.96], "Ti1–Ti(s)": [2.74, 3.02, 3.02, 3.28], "F2–Ti(s)": [2.19], "F3–Ti(s)": [2.19], "N4–Ti(s)": [1.89]}, "own_bonds_Å": {"Ti1–F2": 1.95, "Ti1–F3": 1.95, "Ti1–N4": 1.72}, "bader_charge_e": -0.82, "bader_charges_e": {"Ti1": 1.84, "F2": -0.76, "F3": -0.76, "N4": -1.15}, "work_function_eV": {"clean": 3.17, "with_it": 3.74}, "d_band_centre_of_the_bonded_atoms_when_clean_eV": 0.79, "largest_move_of_a_slab_atom_Å": 0.29, "wavenumbers_cm-1": "120 146 154 191 229 250 300 311 453 530 577 846", "poses_and_their_eV_above_it_on_the_structures_mesh": [["Ti to 1 N and 4 Ti; F to 1 Ti (×2); N to 1 Ti", 0.0], ["Ti to 1 N and 4 Ti; F to 1 Ti (×2); N to 1 Ti", 0.21]], "structure_Å": "Ti1 0.00 0.00 2.01; F2 0.82 -1.76 2.12; F3 0.08 1.94 2.12; N4 -1.68 -0.34 1.99; Ti(s) 0.70 -2.10 -0.04; Ti(s) -0.17 2.21 -0.04; Ti(s) 2.41 0.48 -0.17; Ti(s) -1.94 -0.39 0.12; N(s) 0.26 0.05 0.06"}, "run_times": ["a search for a fragment's poses with the learned potential PET-MAD (100 atoms): 405 s on 16 vCPUs (AMD EPYC).", "relaxations with a learned potential, and not DFT (100 atoms): 17 s on one shared H100.", "rev-vdW-DF2 relaxation of a slab, 5 runs (96 to 100 atoms): 72 to 176 s each on 16 vCPUs (AMD EPYC, Intel Xeon).", "rev-vdW-DF2 single point on a slab, with a search for lower electronic states, 3 runs (96 to 100 atoms): 50 to 364 s each on 16 vCPUs (AMD EPYC, Intel Xeon).", "r²SCAN+rVV10 single point on a slab, with a search for lower electronic states, 2 runs (96 to 100 atoms): 131 to 354 s each on 16 vCPUs (AMD EPYC).", "optB88-vdW single point on a slab, with a search for lower electronic states, 2 runs (96 to 100 atoms): 42 to 105 s each on 16 vCPUs (AMD EPYC, Intel Xeon).", "RPBE single point on a slab, with a search for lower electronic states, 2 runs (96 to 100 atoms): 47 to 103 s each on 16 vCPUs (Intel Xeon).", "rev-vdW-DF2 force constants of an adsorbate by finite differences in the DFT code (100 atoms): 320 s on 16 vCPUs (AMD EPYC)."]}